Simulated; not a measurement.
{"formula": "ZrV2Mn3", "space_group": "P4/mmm", "property": "electric field gradients and quadrupole couplings", "method": {"name": "r²SCAN", "program": "dft", "known_error": "In our tests on 74 crystals, none a known magnet or with a U, 83 quadrupole couplings lay typically 10% from the measured ones, but small ones can be far off, and in four salts with nearly degenerate d orbitals Fe's Mössbauer splittings were mostly 1.6 to 3 times too large."}, "notes": ["The gradients are for atoms at rest. Vzz is the tensor's principal value of largest size. A coupling is the size of eQVzz/h, for the isotope's tabulated quadrupole moment Q (Stone, IAEA, INDC(NDS)-0833, 2021). A site's number counts its element's sites in the structure's order.", "The gradients are those of the magnetic state, whose order, uneven filling of the orbitals or slight distortion can give a site a gradient or an asymmetry that the structure's symmetry forbids. Where it makes a site's atoms differ, the largest is given. An NQR line leaves out the hyperfine field of that order, which would split it.", "The remaining notes are on the crystal's structure and ground state.", "r²SCAN can give a metal moments that are too large, or that the real one lacks, and can choose the wrong order.", "r²SCAN's large moments on V or Mn made several metals' volumes over 5% too large in our tests."], "caution": "Some of these results are doubtful; see the notes after them.", "values": {"sites": {"Zr": {"Vzz_1e21_V_per_m2": -7.99, "asymmetry": 0.0, "isotope": "91Zr", "quadrupole_coupling_size_MHz": 34.0, "highest_NQR_line_MHz": 10.2}, "V": {"Vzz_1e21_V_per_m2": 0.86, "asymmetry": 0.0, "Vzz_axis": "along c", "isotope": "51V", "quadrupole_coupling_size_MHz": 1.08, "highest_NQR_line_MHz": 0.232}, "Mn1": {"Vzz_1e21_V_per_m2": -2.04, "asymmetry": 0.0, "isotope": "55Mn", "quadrupole_coupling_size_MHz": 16.3, "highest_NQR_line_MHz": 4.88}, "Mn2": {"Vzz_1e21_V_per_m2": -1.13, "asymmetry": 0.0, "isotope": "55Mn", "quadrupole_coupling_size_MHz": 9.03, "highest_NQR_line_MHz": 2.71}}}, "structure": {"cell": {"a": 3.048, "c": 9.905}, "sites": [["Zr", "1a", 0, 0, 0], ["V", "2g", 0, 0, 0.3465], ["Mn", "1d", 0.5, 0.5, 0.5], ["Mn", "2h", 0.5, 0.5, 0.2069]], "relaxed_in": "r²SCAN", "starting_structure": "a guess, made by putting other elements into a known structure and scaling its cell"}, "ground_state": {"method": "r²SCAN", "program": "dft", "energy_above_hull_meV_per_atom": 27, "magnetic_order": "ferrimagnetic"}, "notes_on_the_results": {"notes": ["By Löwdin's projections, V's d orbitals hold 3.96 electrons, and dxy + dx²−y² − (dxz + dyz)/2 − dz² is 0.00, with z along the axis of Vzz. These counts move charge from anions to cations, so they compare only between sites with like neighbours, and to about 0.03 electron. A positive imbalance makes Vzz more positive, but uneven p orbitals, which aren't counted, often outweigh it.", "At Zr, Mn1 and Mn2, a coarser mesh of k-points may change the gradient by up to a quarter, or by 0.04 × 10²¹ V/m² where it is small."]}, "run_times": {"this_property": ["r²SCAN single point with electric field gradients, 2 runs (6 atoms, spin-polarised): 26 s (2,048 k-points) and 49 s (4,332 k-points) on 16 vCPUs (AMD EPYC).", "r²SCAN single point (6 atoms, 972 k-points, spin-polarised): 65 s on 4 vCPUs (AMD EPYC).", "Together these used 24 vCPU-minutes."]}}